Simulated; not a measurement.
{"formula": "Fe2NbGa", "space_group": "Fm-3m", "property": "relaxed structure and formation energy", "method": {"name": "r²SCAN", "program": "dft", "known_error": "On magnetic metals in our tests, it missed measured formation enthalpies by 0.08 eV per atom and volumes by 2% on average. Its competing phases and elements may have used any of our builds. Put on one zero, their energies agreed within 0.13 meV per atom in nine of ten, but about one magnetic run in fifty ended in another state."}, "notes": ["A learned potential took the relaxation's first steps, and DFT finished it. No distortion of lower symmetry was looked for, except any that an order of spins or orbitals brings, so the crystal may be unstable against one.", "The hull is built from a list of measured and predicted phases of these elements, in the same method. Most of those were relaxed by a learned potential and then loosely by DFT, which in a few left the potential's cell as it was.", "In our tests the cohesive energies of 22 transition metals missed by 0.4 eV per atom on average, and a compound carries its elements' errors in proportion.", "The states at the Fermi level are averaged over about 0.1 eV.", "Our list of phases has no other structure of this formula, so none was compared.", "The relaxed crystal is itself among the listed phases, one from the Materials Project.", "r²SCAN puts the magnetic metals Cr, Fe and Co too low in energy beside many of their compounds, so one that has been made can seem unstable, most of all where that element is among its competing phases. In our tests, the formation energies of CoSb, Co₂P, Zr₂Co, HfCo₂, FeGe, FeSi and Cr₃Si lay about 0.1 to 0.2 eV per atom above measured ones, but those of Pt's alloys with Cr or Fe (CrPt₃, FePt, FePt₃ and Fe₃Pt) lay about as far below.", "r²SCAN can give a metal moments that are too large, or that the real one lacks, and can choose the wrong order."], "caution": "Some of these results are doubtful; see the notes after them.", "structure": {"cell": {"a": 6.004}, "sites": [["Fe", "8c", 0.25, 0.25, 0.25], ["Nb", "4a", 0, 0, 0], ["Ga", "4b", 0.5, 0.5, 0.5]], "relaxed_in": "r²SCAN", "before_relaxation": {"source": "a calculated one from the Open Quantum Materials Database", "space_group": "Fm-3m", "cell": {"a": 5.917}, "sites": [["Fe", "8c", 0.25, 0.25, 0.25], ["Nb", "4a", 0, 0, 0], ["Ga", "4b", 0.5, 0.5, 0.5]]}}, "values": {"formation_energy_eV_per_atom": -0.141, "energy_above_hull_meV_per_atom": 91, "cohesive_energy_eV_per_atom": 4.79, "band_gap_eV": 0.0, "states_at_fermi_level_per_eV_per_atom": 0.39, "unenhanced_sommerfeld_coefficient_mJ_per_K2_per_mol_of_atoms": 0.92, "density_g_per_cm3": 8.42, "volume_Å3_per_atom": 13.53, "magnetic_order": "antiferromagnetic", "kind_of_order_is_decided_in_this_method": true, "net_moment_μB_per_formula_unit": 0.0, "dimensions_of_bonding": 3, "is_polar": false, "nearest_neighbours_Å": {"Fe–Ga": 2.6, "Fe–Nb": 2.6}, "neighbours": {"Fe": "4 Nb at 2.60 Å, 4 Ga at 2.60 Å and 6 Fe at 3.00 Å", "Nb": "8 Fe at 2.60 Å and 6 Ga at 3.00 Å", "Ga": "8 Fe at 2.60 Å and 6 Nb at 3.00 Å"}, "lowest_mixture_of_other_formulas": [{"formula": "Fe5Ga", "space_group": "C2/m", "share_of_atoms": 0.5, "formation_energy_eV_per_atom": -0.09, "structure_is_by_analogy": true}, {"formula": "Nb3Ga2", "space_group": "P4/mbm", "share_of_atoms": 0.417, "formation_energy_eV_per_atom": -0.449, "structure_is_from": "the Materials Project"}, {"formula": "Fe", "share_of_atoms": 0.083}], "energy_above_that_mixture_meV_per_atom": 91}, "notes_on_the_results": {"notes": ["The formation energy is relative to ferromagnetic bcc Fe, bcc Nb and α-Ga.", "In its magnetic order, a distortion strains the crystal by up to 0.9%, which is averaged out in the structure that is given."]}, "run_times": {"relaxation_and_ground_state": ["The learned potential PET-OMat, first guess at the structure, which DFT may not use (4 atoms): 9 s on 4 vCPUs (AMD EPYC).", "r²SCAN single point, 3 runs (spin-polarised): from 6 s (4 atoms, 6×6×6 k-mesh) to 57 s (8 atoms, 512 k-points, light settings) on 4 vCPUs (Intel Xeon), summing to 75 s.", "r²SCAN relaxation, 2 runs (4 atoms, 9×9×9 k-mesh, 5 steps): 10 s (spin-polarised) and 13 s on 4 vCPUs (Intel Xeon).", "r²SCAN relaxation, 3 runs (spin-polarised): from 6 s (8 atoms, 360 k-points, 6 steps) to 19 s (8 atoms, 392 k-points, 7 steps) on 16 vCPUs, summing to 36 s.", "r²SCAN single point, 9 runs: from 4 s (4 atoms, 9×9×9 k-mesh, light settings) to 65 s (8 atoms, 768 k-points, spin-polarised) on 4 vCPUs (Intel Xeon), summing to 2.9 min.", "r²SCAN single point with band energies (8 atoms, 768 k-points, bands at 207 k-points, spin-polarised): 33 s on 16 vCPUs (Intel Xeon).", "Together these used 37 vCPU-minutes."]}}